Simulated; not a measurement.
{"formula": "ScIr4B4", "space_group": "P4_2/nmc", "property": "Mössbauer parameters", "of": {"nucleus": "193Ir"}, "method": {"name": "r²SCAN", "program": "dft", "known_error": "These runs use's own PAW data, which differ from the ground state's."}, "notes": ["Spin–orbit coupling is left out, which can move the gradients at and beside Ir. In our tests it moved some heavy elements' by next to nothing, and Bi's in Bi₂Se₃ by over half.", "Where the asymmetry is near 1, the signs and Vzz's axis say little."], "caution": "The crystal's structure or ground state is in some doubt; see the notes after the results.", "values": {"sites": {"Ir": {"isomer_shift_mm_per_s": -0.22, "quadrupole_splitting_mm_per_s": -1.71, "Vzz_1e21_V_per_m2": -9.69, "asymmetry": 0.97, "Vzz_axis": "at 54° to its shortest bond (to B)"}}}, "structure": {"origin_choice": 2, "cell": {"a": 5.344, "c": 7.303}, "sites": [["Sc", "2a", 0.75, 0.25, 0.75], ["Ir", "8g", 0.25, 0.5018, 0.6019], ["B", "8g", 0.25, 0.0765, 0.9009]], "relaxed_in": "r²SCAN", "starting_structure": "a calculated one from the Alexandria database"}, "ground_state": {"method": "r²SCAN", "program": "dft", "energy_above_hull_meV_per_atom": 91, "magnetic_order": "none"}, "notes_on_the_results": {"notes": ["The parameters are for atoms at rest. Velocities are for the γ ray of 73 keV. The splitting has the sign of eQVzz, for the ground level's tabulated quadrupole moment Q of +751 mb (Stone, IAEA, INDC(NDS)-0833, 2021).", "By Löwdin's projections in the DFT code, Ir's d orbitals hold 7.86 electrons, and dxy + dx²−y² − (dxz + dyz)/2 − dz² is +0.05, with z along the axis of Vzz. These counts move charge from anions to cations, so they compare only between sites with like neighbours, and to about 0.03 electron. A positive imbalance makes Vzz more positive, but uneven p orbitals, which aren't counted, often outweigh it.", "The isomer shift is against Ir metal, from the density at the nucleus by a straight line that is fitted to the measured shifts of 7 sites. So few sites make the known error itself unsure, and five of them are complex ions, which we calculated in salts of our own choice.", "The remaining notes are on the crystal's structure and ground state.", "Another structure of this formula, one built by analogy with a form of YIr₄B₄, in space group P4_2/n, lies 27 meV per atom below the crystal."]}, "run_times": {"this_property": ["r²SCAN single point with electric field gradients (18 atoms, 864 k-points): 50 s on 4 vCPUs (Intel Xeon).", "r²SCAN single point with electric field gradients on a coarser k-mesh as a check (18 atoms, 567 k-points): 45 s on 4 vCPUs (Intel Xeon).", "r²SCAN single point (18 atoms, 567 k-points): 26 s on 16 vCPUs (Intel Xeon).", "Together these used 13 vCPU-minutes."]}}